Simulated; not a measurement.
{"formula": "V2RhPd6", "space_group": "C2/m", "property": "relaxed structure and formation energy", "method": {"name": "r²SCAN", "program": "dft", "known_error": "On magnetic metals in our tests, it missed measured formation enthalpies by 0.08 eV per atom and volumes by 2% on average. Its competing phases and elements may have used any of our builds. Put on one zero, their energies agreed within 0.13 meV per atom in nine of ten, but about one magnetic run in fifty ended in another state."}, "notes": ["A learned potential took the relaxation's first steps, and DFT finished it. No distortion of lower symmetry was looked for, except any that an order of spins or orbitals brings, so the crystal may be unstable against one.", "The hull is built from a list of measured and predicted phases of these elements, in the same method. Most of those were relaxed by a learned potential and then loosely by DFT, which in a few left the potential's cell as it was.", "In our tests the cohesive energies of 22 transition metals missed by 0.4 eV per atom on average, and a compound carries its elements' errors in proportion.", "The states at the Fermi level are averaged over about 0.1 eV.", "A label such as Pd1 counts that element's sites, in the structure's order.", "The formation energy is relative to bcc V, fcc Rh and fcc Pd (ferromagnetic in r²SCAN, unlike the real metal; the moments lower that metal by about 10 meV per Pd atom).", "Our list of phases has no other structure of this formula, so none was compared.", "r²SCAN can give a metal moments that are too large, or that the real one lacks, and can choose the wrong order."], "values": {"formation_energy_eV_per_atom": -0.241, "energy_above_hull_meV_per_atom": 41, "cohesive_energy_eV_per_atom": 4.62, "band_gap_eV": 0.0, "states_at_fermi_level_per_eV_per_atom": 0.93, "unenhanced_sommerfeld_coefficient_mJ_per_K2_per_mol_of_atoms": 2.2, "density_g_per_cm3": 10.79, "volume_Å3_per_atom": 14.42, "magnetic_order": "antiferromagnetic", "kind_of_order_is_decided_in_this_method": true, "net_moment_μB_per_formula_unit": 0.0, "dimensions_of_bonding": 3, "is_polar": false, "nearest_neighbours_Å": {"Pd–Pd": 2.63, "V–Pd": 2.66, "V–Rh": 2.66}, "neighbours": {"V": "2 Rh at 2.66 Å, 9 Pd at 2.66 to 2.83 Å and 1 V at 2.90 Å [cuboctahedron]", "Rh": "4 V at 2.66 Å and 8 Pd (4 at 2.70 and 4 at 2.73 Å) [cuboctahedron]", "Pd1": "7 Pd at 2.63 to 2.85 Å, 4 V (2 at 2.70 and 2 at 2.75 Å) and 1 Rh at 2.73 Å [cuboctahedron]", "Pd2": "3 V (2 at 2.66 and 1 at 2.83 Å), 8 Pd at 2.70 to 2.83 Å and 1 Rh at 2.73 Å [cuboctahedron]", "Pd3": "2 V at 2.66 and 2.71 Å, 2 Rh at 2.70 Å and 8 Pd at 2.73 to 2.85 Å [cuboctahedron]"}, "shortest_distances_of_other_pairs_Å": {"Rh–Rh": 3.79}, "lowest_mixture_of_other_formulas": [{"formula": "VPd3", "space_group": "I4/mmm", "share_of_atoms": 0.518, "formation_energy_eV_per_atom": -0.278, "structure_is_from": "the Materials Project"}, {"formula": "VPd5", "space_group": "Cmmm", "share_of_atoms": 0.333, "formation_energy_eV_per_atom": -0.224, "structure_is_from": "Alexandria"}, {"formula": "VRh3", "space_group": "P6_3/mmc", "share_of_atoms": 0.148, "formation_energy_eV_per_atom": -0.424, "structure_is_from": "the Materials Project"}], "energy_above_that_mixture_meV_per_atom": 41}, "structure": {"cell": {"a": 11.739, "b": 3.789, "c": 6.15, "beta": 108.39}, "sites": [["V", "4i", 0.4444, 0, 0.68], ["Rh", "2a", 0, 0, 0], ["Pd", "4i", 0.1049, 0, 0.6619], ["Pd", "4i", 0.2176, 0, 0.3359], ["Pd", "4i", 0.3357, 0, 1]], "relaxed_in": "r²SCAN", "before_relaxation": {"source": "a calculated one from the Alexandria database", "space_group": "C2/m", "cell": {"a": 11.8, "b": 3.804, "c": 6.189, "beta": 108.17}, "sites": [["V", "4i", 0.4439, 0, 0.6818], ["Rh", "2a", 0, 0, 0], ["Pd", "4i", 0.1034, 0, 0.6607], ["Pd", "4i", 0.2171, 0, 0.3369], ["Pd", "4i", 0.3373, 0, 1]]}}, "notes_on_the_results": {"notes": ["The VRh₃ in the mixture lies 9 meV per atom below a measured form, which is in space group Pm-3m (COD 1523066)."]}, "run_times": {"relaxation_and_ground_state": ["The learned potential PET-OMat, first guess at the structure, which DFT may not use (9 atoms): 13 s on 4 vCPUs (AMD EPYC).", "r²SCAN single point (9 atoms, 72 k-points, spin-polarised): 47 s on 4 vCPUs (AMD EPYC).", "r²SCAN single point (9 atoms, 392 k-points, spin-polarised, light settings): 30 s on 16 vCPUs (AMD EPYC).", "r²SCAN relaxation, 2 runs (spin-polarised, 5 steps): 21 s (9 atoms, 288 k-points) and 67 s (18 atoms, 150 k-points) on 16 vCPUs (AMD EPYC).", "r²SCAN single point (9 atoms, 392 k-points, light settings): 15 s on 4 vCPUs (AMD EPYC).", "r²SCAN single point, 18 runs (spin-polarised): from 10 s (9 atoms, 392 k-points, light settings) to 57 s (18 atoms, 216 k-points, light settings) on 16 vCPUs (AMD EPYC), summing to 8.4 min.", "r²SCAN single point with band energies, 2 runs (18 atoms, 392 k-points, bands at 251 k-points, spin-polarised): 82 s to 2.0 min each on 16 vCPUs (AMD EPYC).", "Together these used 3.7 vCPU-hours."]}}